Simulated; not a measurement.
{"formula": "Ti2SnO6", "space_group": "P-31m", "property": "point defect", "of": {"defect": "Ti vacancy"}, "method": {"name": "r²SCAN supercell at one k-point, searched from several starting structures in PBEsol, corrected for its size, and set against HSE06's band edges", "program": "VASP 6.6.1, with our DFT code for the band edges and the permittivity, our DFT code for the search for higher spins, and pydefect 0.10.1 for the correction", "known_error": "This sort of defect wasn't checked systematically, but donors' levels deeper than 0.1 eV were 0.4 eV from measured ones on average, and anion vacancies' 0.6 eV; formation energies were 0.5 eV off for Schottky and Frenkel pairs, nearly all in halides, and a like calculation of neutral oxygen vacancies was 0.8 eV off."}, "notes": ["Charges from +2 to −4 were calculated, in a supercell of 72 atoms whose images lie 10.0 Å apart. There, at one mean-value k-point, away from Γ, VASP relaxed 42 defect structures with PBEsol, and then, with r²SCAN, the best at each charge that the defect held. A relaxation stops, often at its first step in the second functional, once it is predicted to gain under 4 meV more in the first or 8 meV in the second, and that gain is counted. One that runs out of steps may have up to 50 meV left. The size correction (after Kumagai and Oba) uses a static permittivity of 18 to 58 by axis.", "At a charge of −2 or above, the vacancy's holes can bond the anions around it in many ways. So further starting structures brought those anions together, or moved one towards the empty site. The most promising new structures, if any, were also relaxed in r²SCAN, and count where it finds them clearly lower. A still lower one isn't ruled out.", "The remaining notes are on the crystal's structure and ground state.", "The gap in r²SCAN is typically 20 to 30% too narrow, by our tests."], "caution": "Some of these results are doubtful; see the notes after them.", "structure": {"cell": {"a": 5.012, "c": 4.449}, "sites": [["Ti", "2c", "1/3", "2/3", 0], ["Sn", "1b", 0, 0, 0.5], ["O", "6k", 0.3435, 0, 0.2356]], "relaxed_in": "r²SCAN", "starting_structure": "a calculated one from the Alexandria database"}, "values": {"host_band_gap_eV": 3.47, "stable_charges": null, "transition_levels": [{"charges": "+2/+1", "above_valence_band_eV": null, "below_conduction_band_eV": null}, {"charges": "+1/0", "above_valence_band_eV": 1.36, "below_conduction_band_eV": 2.11}, {"charges": "0/-2", "above_valence_band_eV": 1.4, "below_conduction_band_eV": 2.07}, {"charges": "-2/-4", "above_valence_band_eV": 1.64, "below_conduction_band_eV": 1.84}], "formation_energy_with_fermi_level_at_valence_band_top_eV": {"+2": null, "+1": 5.12, "0": 6.48, "-1": 7.9, "-2": 9.28, "-3": 11.11, "-4": 12.55}, "formation_energy_with_fermi_level_in_mid_gap_eV": 5.6, "growth_for_these_energies": {"favours_the_defect": "most", "chemical_potentials_from_elements_at_0_K_eV": {"Ti": -7.78}, "in_equilibrium_with": ["the phases into which the crystal would decompose, in its place", "O₂ gas at 1000 K and 1 bar", "solid TiO₂ from the Materials Project"]}, "opposite_growth": {"chemical_potentials_from_elements_at_0_K_eV": {"Ti": -4.37}, "in_equilibrium_with": ["the phases into which the crystal would decompose, in its place", "elemental Sn", "solid SnO₂ from the Materials Project", "solid TiO₂ from the Materials Project"], "adds_to_formation_energy_eV": 3.41}, "unpaired_electrons": {"+2": 2, "+1": 1, "0": 0, "-2": 0, "-4": 0}, "capture_of_a_carrier": {"charge_before": -3, "captures": "hole", "zero_phonon_line_eV": 1.83, "relaxation_energy_eV": null, "mean_phonon_energy_meV": null, "huang_rhys_factor": null, "classical_barrier_to_nonradiative_capture_eV": null, "emission_peak_if_radiative_eV": null, "emission_width_at_300_K_eV": null}}, "ground_state": {"method": "r²SCAN", "program": "our DFT code", "energy_above_hull_meV_per_atom": 45, "magnetic_order": "none"}, "notes_on_the_results": {"notes": ["Aligned by the mean electrostatic potential, HSE06's valence-band top lies 0.69 eV below r²SCAN's, and its conduction-band bottom 0.39 eV above r²SCAN's, whose gap is 2.39 eV with the supercell's settings. These values leave out spin–orbit coupling, which hardly changes the ground state's gap. Unless it is said below, a deep level stays put while those edges move, so its depth changes by that edge's shift.", "The level (0/−2) takes more than one electron at once, but there the charge −1 lies 0.02 eV higher, so near that a negative U isn't shown. The level (−2/−4) takes more than one electron at once (negative U), and there the charge −3 lies 0.20 eV higher.", "At a charge of −4, its 6 nearest O (at first 1.95 Å away) move about 0.1 Å outwards. At a charge of −2, its 6 nearest O (at first 1.95 Å away) move by up to 0.2 Å outwards and 0.2 Å inwards, and two O have formed a bond of 1.48 Å. At a charge of 0, one O atom nearby moves 1.7 Å, into the empty site, and then has 2 O at 1.43 to 1.51 Å. At a charge of +1, with one unpaired electron and 87% of the atoms' spin on three O, one O atom nearby moves 1.7 Å, and then has 2 O at 1.35 Å. At a charge of +2, with two unpaired electrons and 60% of the atoms' spin on two O, one O atom nearby moves 2.0 Å, into the empty site, and then has 2 O at 1.38 Å.", "These energies put the crystal 45 meV per atom above its competing phases of other formulas, so it is taken as level with them, which narrows the chemical potentials' range or fixes them.", "Where a closed shell's last filled and first empty orbitals lay close in energy and were at least partly localised, our DFT code relaxed it in r²SCAN both without spin and as a triplet. For the charge of +2, where they lay 0.39 eV apart, the triplet was then relaxed in VASP too, and there it lies 0.24 eV lower than the closed shell, and so takes its place. No state with opposed spins and no net moment was sought.", "At a charge of −3 the defect can capture a hole from the valence-band top, which frees 1.83 eV. The energy that the atoms then give to phonons is uncertain, since before they move the captured carrier may lie partly in a band, so it isn't given, and nor is what follows from it. Any error in HSE06's gap passes into these energies. This capture is at the level (−2/−3), 1.83 eV above the valence-band top and 1.64 eV below the conduction-band bottom. That isn't among the levels above, since the state at a charge of −3 seems to miss being stable by 0.20 eV (which isn't settled) where it comes nearest. In that state, with one unpaired electron and 77% of the atoms' spin on two O, its 6 nearest O (at first 1.95 Å away) move about 0.1 Å outwards. The hole is taken from its band's edge, though by this method it first traps itself in this crystal, by 0.49 eV, which would lower the zero-phonon line by as much.", "This method gives each carrier all of its band edge's move from r²SCAN to HSE06, or none of it, though a carrier may really take a part. Carriers that several atoms near the defect share are given none, which may leave the calculated state too low at a charge of +2, +1, −1 and −3. So the energy at a charge of +2 turns on that, and isn't settled. That leaves the list of stable charges and the level (+2/+1) unsettled.", "These numbers aren't settled, and are only for information. The charges that came out stable are +2, +1, 0, −2 and −4. With the Fermi level at the valence-band top, the formation energy came out at 4.83 eV at a charge of +2. Counted from the valence-band top, the runs put the level (+2/+1) at 0.29 eV.", "O₂ is taken as no richer than at 1000 K and 1 bar, and all else is at 0 K. With the Fermi level less than 0.34 eV below the conduction-band bottom its energy is below zero, so it would form until it had pushed the Fermi level back.", "The size correction reaches 2.1 eV, so the energy at a charge of −4 is less sure. By this method, the last hole at a charge of +2 is bound hardly more deeply, if at all, than one that traps itself in the perfect crystal, which gains 0.49 eV with its self-interaction avoided. So it may belong or pass to the host, and that charge may not be stable. Each charge's spin was chosen at a k-point that splits degenerate levels, and in PBEsol unless another came close there or a triplet was run as above, so a higher one may be the true one. Only the nearest neighbours are listed, so longer bonds may be left out. In such a compound of Ti, HSE06's gap may be too wide as well as too narrow, and the levels' depths err with it. The edges' error also passes into the formation energies of charged states, and of those with a shallow or localised carrier."]}, "run_times": {"this_property": ["Our DFT code, r²SCAN single point (9 atoms, 5×5×5 k-mesh): 5 s on 4 vCPUs (Intel Xeon 6975P-C).", "Our DFT code, HSE06 single point with band energies (9 atoms, 5×5×5 k-mesh, bands at 5 k-points): 22 s on 16 vCPUs (AMD EPYC).", "Our DFT code, r²SCAN single point with band energies (9 atoms, 252 k-points, bands at 4 k-points): 5 s on 4 vCPUs (Intel Xeon 6975P-C).", "Our DFT code, r²SCAN DFPT Γ-point phonons, permittivity and Born charges with their ground state (9 atoms, 150 k-points, further k-points of its own for the field's response): 42 s on 4 vCPUs (Intel Xeon 6975P-C).", "pydefect, finite-size charge corrections, 40 runs: 2 to 4 s each on 4 vCPUs, summing to 1.8 min.", "Our DFT code, r²SCAN relaxation of a supercell's atoms, to compare its spins, 2 runs (71 atoms, 1 k-point): 93 s (4 steps) and 9.6 min (spin-polarised, 10 steps) on 4 vCPUs (Intel Xeon).", "Its runs, timed or not, include those on the perfect crystal, and any on an element, but not those behind its hull of competing phases."]}}